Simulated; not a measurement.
{"material": "A free film of rutile (P4₂/mnm) TiO2 with (110) faces, 6 layers of cations thick, in a 2×1 cell, at its crystal's own lattice, bare, doped with 1 × (1 Si for Ti) in the cell", "series": ["A free film of a compound in the phase rutile (P4₂/mnm) with (110) faces, 6 layers of cations thick, in a 2×1 cell, at its crystal's own lattice, bare, doped with 1 × (1 Si for the host's cation) in the cell. What changes is the compound.", "A free film of rutile (P4₂/mnm) TiO2 with (110) faces, 6 layers of cations thick, in a 2×1 cell, at its crystal's own lattice, bare, doped with 1 × (a dopant's neutral group) in the cell. What changes is the dopant.", "A free film of TiO2, 6 layers of cations thick, with 4 in each, at its crystal's own lattice, doped with 1 × (1 Si for Ti) in the cell. What changes is the phase and its face."], "method": "Plane-wave PAW DFT in VASP 6.6.1, with static nuclei and a 600 eV cutoff, on a neutral periodic film of Ti23SiO48 with 14 Å of vacuum and a dipole correction. It was cut from the crystal's r²SCAN+rVV10 structure (indexed on a cell of 4.584, 4.584 and 2.951 Å at 90.0°, 90.0° and 90.0°), with a face of 5.901 × 6.483 Å at 90.0°. Energies are on a 2×1 k-mesh that is shifted off Γ. Levels are on a 2×2 one with Γ, which can miss a band's edge, and so are HSE06's energies, as differences from r²SCAN+rVV10's. One-shot HSE06 is HSE06's energy and levels on r²SCAN+rVV10's orbitals, without self-consistency. There is no vibrational energy, substrate or electrode. The cell has 24 cation sites, 4 in each layer, so the dopants aren't dilute. At each depth the learned potential PET-MAD, with an electrostatic term of ours, searched their sites and surroundings, from the undoped film's r²SCAN+rVV10 structure. The dopants stay in the named layers of cations, or for an anion beside them, and anything that only balances their charge may lie about a layer further. The middle is only 2 layers under a face's, so it isn't the bulk. It is both central layers, which dopants may share, so the sign of the vacuum's step there can depend on which the search took. r²SCAN+rVV10 relaxed the lowest few, with every atom free and steps from PET-MAD, and the other functionals' values are single points on the lowest that keeps the phase, or failing that the lowest. For the solution energy the undoped film takes up 1 cation of α-cristobalite and gives off 1 cation of rutile TiO2. By our own mark, a doped film keeps its phase if the bonds of the half of its cations that lie furthest from the dopants are, as vectors, within 0.16 Å of the undoped film's on average.", "known_errors": ["r²SCAN+rVV10's segregation energies, against 4 estimated from annealed surfaces (Y in ZrO2 and Al2O3, Ca in MgO and Mg in Al2O3): 143% off on average (our mark is 50%), and 3 are too large in size; 4 of 4 have the right sign. This missed our marks. Their trends across dopants, and the solution energies, are unchecked.", "The crystals' ionisation energies in HSE06, one-shot or self-consistent, against 9 from photoemission on oxides and GaN: 7% off on average (our mark is 10%), and 3 are too large in size; the changes between them are 71% off (mark 50%), and 24 of 27 go the right way. This missed our marks.", "A search with twice the effort, from another seed, found a lower form, by over 0.05 eV a cell, in 3 of 35 of the dopants' depths that keep their phase. The largest gain was 1.05 eV a cell, or 70% of their mean solution energy.", "In PBEsol, Quantum ESPRESSO's energies for each area differ from VASP's by 1.1% on average, in 82 of our bare films.", "On average over the 83 of our bare TiO2 films that had both, one-shot HSE06 differs from self-consistent HSE06 by 1.2% in the energy for each area, -0.04 eV (-0.4%) in the ionisation energy and +0.40 eV (+10.1%) in the gap.", "All these functionals put the anatase, brookite and α-PbO₂-type crystals under rutile, but calorimetry has the first two 27 and 7 meV per cation over it (Ranade et al., 2002), so comparisons of TiO2's phases are biased against rutile.", "A dopant's own empty level may be further off. One-shot gaps are wider than self-consistent ones by 10% in TiO2, 32% in CeO2, and within 5% of them in our other compounds that had both.", "A doped film often has several nearly tied forms, and which is lowest can change the vacuum's step by 1 eV, or as much as its whole size."], "thickness_at_the_crystal's_density_nm": 1.94, "segregation_energy_eV_per_Si": {"about": "The film's energy with the dopants there, over that with them in its middle.", "in the top layer": {"r²SCAN+rVV10": -0.117, "r²SCAN": -0.124, "PBEsol": -0.042, "LDA": -0.038, "one-shot HSE06": -0.139, "methods_agree_on_the_sign": "yes"}, "in the second layer": {"r²SCAN+rVV10": -0.072, "r²SCAN": -0.064, "PBEsol": -0.059, "LDA": -0.077, "one-shot HSE06": -0.061, "methods_agree_on_the_sign": "yes"}}, "about_the_edges": "Against the vacuum beside each face. The film's own edges are its last filled and first empty levels, wherever in the film they lie.", "the_undoped_film's_own_edges_eV": {"r²SCAN+rVV10": {"top": {"ionisation_energy": 7.62, "electron_affinity": 5.25}, "bottom": {"ionisation_energy": 7.62, "electron_affinity": 5.26}, "gap": 2.36}, "one-shot HSE06": {"top": {"ionisation_energy": 8.31, "electron_affinity": 4.34}, "bottom": {"ionisation_energy": 8.31, "electron_affinity": 4.35}, "gap": 3.97}}, "about_the_sites": "Coordinations are Hoppe's effective ones, with their weighted bond lengths, and charges are Bader's.", "with_the_dopants": {"in the top layer": {"search": "PET-MAD relaxed 177 starts, of which 0 left the phase, and r²SCAN+rVV10 relaxed 3. Of PET-MAD's starts, 3 came from the forms that like dopants or hosts take. The others ended +0.01 and +0.14 eV from this one.", "r²SCAN+rVV10_change_in_the_bonds_far_from_them_A": 0.0, "that_change_in_each_layer_from_the_top_A": [0.16, 0.03, 0.01, 0.0, 0.0, 0.0], "solution_energy_eV_per_Si": {"r²SCAN+rVV10": 0.942, "r²SCAN": 1.077, "PBEsol": 0.851, "LDA": 0.766, "one-shot HSE06": 1.273, "methods_agree_on_the_sign": "yes"}, "change_from_the_undoped_film_in_the_top's_vacuum_over_the_bottom's_eV": {"r²SCAN+rVV10": 0.1, "r²SCAN": 0.1, "PBEsol": 0.1, "LDA": 0.09}, "the_film's_own_edges_eV": {"r²SCAN+rVV10": {"top": {"ionisation_energy": 7.68, "electron_affinity": 5.35}, "bottom": {"ionisation_energy": 7.59, "electron_affinity": 5.26}, "gap": 2.33}, "one-shot HSE06": {"top": {"ionisation_energy": 8.38, "electron_affinity": 4.45}, "bottom": {"ionisation_energy": 8.29, "electron_affinity": 4.35}, "gap": 3.94}}, "r²SCAN+rVV10_sites": [{"what": "Si", "depth_under_the_top_layer_A": 0.26, "coordination": 4.9, "bond_A": 1.761, "bader_charge_e": 3.2}]}, "in the second layer": {"search": "PET-MAD relaxed 176 starts, of which 0 left the phase, and r²SCAN+rVV10 relaxed 2. Of PET-MAD's starts, 2 came from the forms that like dopants or hosts take. The others ended +0.23 eV from this one.", "r²SCAN+rVV10_change_in_the_bonds_far_from_them_A": 0.01, "that_change_in_each_layer_from_the_top_A": [0.04, 0.11, 0.05, 0.01, 0.01, 0.0], "solution_energy_eV_per_Si": {"r²SCAN+rVV10": 0.987, "r²SCAN": 1.137, "PBEsol": 0.834, "LDA": 0.727, "one-shot HSE06": 1.351, "methods_agree_on_the_sign": "yes"}, "change_from_the_undoped_film_in_the_top's_vacuum_over_the_bottom's_eV": {"r²SCAN+rVV10": 0.11, "r²SCAN": 0.11, "PBEsol": 0.09, "LDA": 0.09}, "the_film's_own_edges_eV": {"r²SCAN+rVV10": {"top": {"ionisation_energy": 7.6, "electron_affinity": 5.37}, "bottom": {"ionisation_energy": 7.5, "electron_affinity": 5.26}, "gap": 2.23}, "one-shot HSE06": {"top": {"ionisation_energy": 8.31, "electron_affinity": 4.49}, "bottom": {"ionisation_energy": 8.21, "electron_affinity": 4.39}, "gap": 3.82}}, "r²SCAN+rVV10_sites": [{"what": "Si", "depth_under_the_top_layer_A": 3.28, "coordination": 5.8, "bond_A": 1.811, "bader_charge_e": 3.24}]}, "in the middle": {"search": "PET-MAD relaxed 176 starts, of which 0 left the phase, and r²SCAN+rVV10 relaxed 2. Of PET-MAD's starts, 2 came from the forms that like dopants or hosts take. The others ended +0.03 eV from this one.", "r²SCAN+rVV10_change_in_the_bonds_far_from_them_A": 0.01, "that_change_in_each_layer_from_the_top_A": [0.01, 0.01, 0.04, 0.11, 0.04, 0.01], "solution_energy_eV_per_Si": {"r²SCAN+rVV10": 1.059, "r²SCAN": 1.201, "PBEsol": 0.893, "LDA": 0.804, "one-shot HSE06": 1.412, "methods_agree_on_the_sign": "yes"}, "change_from_the_undoped_film_in_the_top's_vacuum_over_the_bottom's_eV": {"r²SCAN+rVV10": 0.17, "r²SCAN": 0.17, "PBEsol": 0.16, "LDA": 0.15}, "the_film's_own_edges_eV": {"r²SCAN+rVV10": {"top": {"ionisation_energy": 7.61, "electron_affinity": 5.44}, "bottom": {"ionisation_energy": 7.44, "electron_affinity": 5.27}, "gap": 2.16}, "one-shot HSE06": {"top": {"ionisation_energy": 8.31, "electron_affinity": 4.58}, "bottom": {"ionisation_energy": 8.14, "electron_affinity": 4.41}, "gap": 3.73}}, "r²SCAN+rVV10_sites": [{"what": "Si", "depth_under_the_top_layer_A": 9.81, "coordination": 5.7, "bond_A": 1.814, "bader_charge_e": 3.23}]}}, "r²SCAN+rVV10_structure_with_the_dopants_in_the_top_layer": {"cell_A": [[5.901, 0.0, 0.0], [0.0, 6.483, 0.0], [0.0, 0.0, 32.9]], "fractional_positions": {"O": "0.5006 0.9996 0.7875; 0.0006 0.9982 0.7859; 0.2755 0.3205 0.7506; 0.7258 0.3205 0.7505; 0.7245 0.6770 0.7502; 0.2766 0.6770 0.7501; 0.0006 0.9962 0.7103; 0.5005 0.0012 0.7101; 0.5006 0.4989 0.6888; 0.0006 0.5045 0.6887; 0.7518 0.1979 0.6499; 0.2492 0.1979 0.6499; 0.7503 0.8029 0.6496; 0.2510 0.8029 0.6496; 0.0005 0.4999 0.6111; 0.5006 0.5000 0.6107; 0.5006 0.0012 0.5894; 0.0006 0.0003 0.5892; 0.2507 0.6957 0.5502; 0.7502 0.6957 0.5502; 0.2507 0.3053 0.5502; 0.7504 0.3053 0.5502; 0.5005 0.0004 0.5120; 0.0005 0.0005 0.5120; 0.0004 0.5002 0.4893; 0.5004 0.5002 0.4891; 0.2505 0.8051 0.4510; 0.7505 0.8051 0.4510; 0.2504 0.1952 0.4509; 0.7504 0.1952 0.4509; 0.5004 0.5003 0.4117; 0.0004 0.5002 0.4117; 0.0004 0.9995 0.3906; 0.5004 0.9995 0.3906; 0.2504 0.3016 0.3509; 0.7504 0.3016 0.3509; 0.7504 0.6975 0.3507; 0.2503 0.6975 0.3507; 0.5004 0.9996 0.3129; 0.0004 0.9996 0.3129; 0.5004 0.4987 0.2899; 0.0004 0.4987 0.2899; 0.2504 0.8102 0.2482; 0.7504 0.8102 0.2482; 0.7504 0.1871 0.2480; 0.2504 0.1871 0.2480; 0.0004 0.4989 0.2125; 0.5004 0.4989 0.2125", "Ti": "0.2559 0.0143 0.7546; 0.7452 0.0141 0.7546; 0.0007 0.5258 0.7421; 0.0005 0.9991 0.6549; 0.5005 0.9987 0.6548; 0.7479 0.4988 0.6459; 0.2531 0.4987 0.6459; 0.2506 0.0005 0.5538; 0.7508 0.0005 0.5538; 0.0005 0.5004 0.5459; 0.5005 0.5004 0.5454; 0.5005 0.0001 0.4557; 0.0005 0.0003 0.4557; 0.2501 0.5002 0.4472; 0.7507 0.5002 0.4472; 0.2504 0.0000 0.3558; 0.7504 0.0000 0.3558; 0.5004 0.4998 0.3452; 0.0004 0.4998 0.3451; 0.5004 0.9987 0.2585; 0.0004 0.9987 0.2585; 0.7505 0.4985 0.2446; 0.2505 0.4985 0.2446", "Si": "0.5006 0.4962 0.7398"}}, "run_times": ["a crystal's r²SCAN+rVV10 relaxation in VASP, with steps from PET-MAD (6 atoms): 218 s on 8 vCPUs (AMD EPYC).", "a search of the faces with the learned potential PET-MAD, 4 runs (36 to 72 atoms): 146 to 462 s each on 16 vCPUs (AMD EPYC).", "a film's r²SCAN+rVV10 relaxation in VASP, with steps from PET-MAD, 14 runs (36 to 72 atoms): 882 to 2,955 s each on 16 vCPUs (AMD EPYC, Intel Xeon).", "a search of the dopants' sites with the learned potential PET-MAD, 6 runs (72 atoms): 114 to 211 s each on 32 vCPUs (AMD EPYC).", "a search of the dopants' sites with the learned potential PET-MAD, 3 runs (72 atoms): 40 to 75 s each on 8 vCPUs (AMD EPYC, Intel Xeon).", "a film's single points in VASP, in r²SCAN+rVV10, r²SCAN, PBEsol and the LDA, with Bader's charges by critic2, 4 runs (72 atoms): 1,984 to 3,639 s each on 16 vCPUs (AMD EPYC, Intel Xeon).", "a film's one-shot HSE06 single point in VASP, after one in r²SCAN+rVV10, 4 runs (72 atoms): 1,951 to 2,608 s each on 16 vCPUs (AMD EPYC, Intel Xeon).", "a crystal's single points in VASP, in r²SCAN+rVV10, r²SCAN, PBEsol and the LDA, with Bader's charges by critic2, 2 runs (6 to 12 atoms): 165 to 170 s each on 8 vCPUs (AMD EPYC).", "a crystal's one-shot HSE06 single point in VASP, after one in r²SCAN+rVV10, 2 runs (6 to 12 atoms): 175 to 351 s each on 8 vCPUs (AMD EPYC).", "a crystal's r²SCAN+rVV10 relaxation in VASP, with steps from PET-MAD (12 atoms): 287 s on 16 vCPUs (Intel Xeon).", "a crystal's single points in VASP, in r²SCAN+rVV10, r²SCAN, PBEsol and the LDA, with Bader's charges by critic2 (12 atoms): 150 s on 16 vCPUs (Intel Xeon).", "a crystal's one-shot HSE06 single point in VASP, after one in r²SCAN+rVV10 (12 atoms): 92 s on 16 vCPUs (AMD EPYC)."]}